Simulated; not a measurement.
{"material": "amorphous SiO₂/largely crystalline HfO₂ with an oxide layer of 50% Mg and 50% U", "family": "dipole layers between amorphous silica and largely crystalline hafnia", "design": {"dopant": "U", "codopant": "Mg", "share": 50}, "added_cations_1e14_per_cm2": {"Mg": 3.63, "U": 3.63}, "method": "Learned potentials made this structure. NEP89 quenched the two films, and PET-MAD relaxed them, and then, with every mass set to 25 u, melted the middle of the stack at 5000 K, held it at 3200 K for 4.5 ps, cooled it to 1400 K in 9 ps and then to 100 K, and relaxed it. r²SCAN at 500 eV (PAW, Γ point, dipole correction) then relaxed it for up to 12 steps, towards 0.12 eV/Å. Atoms tagged 0 stayed where the potentials put them, and those tagged 2 moved as one body. The undoped stacks' and crystalline oxides' values were calculated beforehand in the DFT code, with the same PAW files. A threshold shift is the vacuum step of a blank, which is the same stack with a layer of HfO₂, less this stack's.", "check_against_measurements": "This method missed its check: for six elements, differences between mean shifts were 0.32 V off, where 0.25 was allowed and predicting no change gives 0.44. That supports a large change's direction, and not its size. The other quantities are unchecked. No measured shift was compared for U.", "limits": "There is no silicon channel, gate metal or fixed charge, and the layer was put at the interface by hand. The potentials have no explicit long-range electrostatics. PET-MAD's energies favour large dipoles more than r²SCAN's do, so it probably exaggerates differences between layers. The slab's free faces can set its gap. The melt's height is fixed by an assumed volume for each oxide, which the added thickness mostly repeats.", "note": "This is one small glass. Its step scatters from glass to glass by 0.6 to 1.2 V, depending on the layer, so only the mean of many is a prediction. A state's shares are as the DFT code divides it among the atoms, and another division would give other shares.", "zero_of_the_shifts": "The blank only adds HfO₂ to HfO₂, which should shift nothing, yet its vacuum step lies 0.26 ± 0.05 V from that of the stack with no layer, for an unknown cause. So the zero of these shifts is unsure by about that much, and those from the blank were mostly more negative than the measured ones.", "threshold_shift_of_all_cells_V": {"mean": -0.366, "standard_error": 0.068, "cells": 126, "mean_from_the_stack_with_no_layer": -0.092}, "r2SCAN": {"vacuum_step_hafnia_less_silica_eV": -1.002, "slab_gap_eV": 1.49, "highest_filled_state_shares": {"O": 0.94, "Si": 0.04, "Hf": 0.0, "Mg": 0.02, "U": 0.0}, "lowest_empty_state_shares": {"O": 0.12, "Si": 0.0, "Hf": 0.0, "Mg": 0.0, "U": 0.88}, "threshold_shift_V": -0.387, "largest_force_left_eV_per_angstrom": 0.108, "dopants": {"Mg": {"effective_coordination_number": 4.09, "oxygen_bond_angstrom": 2.012, "share_of_its_oxygens_on_Si": 0.59, "share_of_its_oxygens_on_Hf": 0.35}, "U": {"effective_coordination_number": 4.27, "oxygen_bond_angstrom": 2.019, "share_of_its_oxygens_on_Si": 0.47, "share_of_its_oxygens_on_Hf": 0.21}}, "Si_O_Si_bridges": 39, "oxygens_on_one_Si": 18, "O_O_bonds": 0}, "structure_from_the_learned_potentials": {"cell_angstrom": [10.5, 10.5, 29.0], "elements": "O O O Si O O Si Si O O O O O O Si O O Si Si O O O Si O O Si Si Si Si O O O Si Si O O O O O O O O O Si O Si O O O O O O Si Si Si O Si O Si O Si O O Si O Si Si O O O O O O O Hf O O O Hf O O O Hf O O O O Hf Hf Hf O Hf Hf Hf O Hf Hf O Hf O Hf Hf O O O Hf Hf O O O O O Hf O O O Hf O O O Hf Hf O Hf O Hf Hf O O O O O O O O O Hf O O O O O O O O O O Mg Mg O O Mg U O O O O U O O U Mg U O O O O O", "tags": "001010111011001110000110000011110101011110001100110011000111111100001100212122211211121222112121112111212212211112122212222121111112221122221212111111111111111111111111", "positions_angstrom": [[1.993, 1.491, 8.717], [4.124, 2.274, 7.32], [10.383, 9.178, 12.114], [9.264, 4.665, 5.796], [5.314, 7.759, 12.853], [5.684, 2.677, 5.289], [6.152, 10.063, 8.737], [2.427, 3.038, 11.294], [8.742, 2.435, 12.28], [8.797, 4.752, 7.351], [5.988, 5.198, 13.862], [1.06, 5.818, 9.602], [2.145, 7.383, 7.78], [10.11, 0.345, 8.473], [6.519, 4.546, 10.867], [7.754, 4.827, 11.851], [3.15, 3.311, 9.792], [0.971, 0.713, 7.71], [4.201, 2.12, 5.714], [4.209, 0.537, 5.352], [8.827, 8.846, 5.806], [0.115, 3.476, 13.842], [8.648, 1.006, 9.133], [0.707, 1.694, 6.427], [6.186, 9.282, 5.785], [2.077, 8.446, 6.548], [9.853, 7.606, 6.115], [4.667, 9.713, 6.173], [9.544, 9.878, 13.338], [3.646, 6.066, 13.372], [6.089, 3.024, 11.157], [6.916, 4.708, 9.278], [0.854, 7.152, 8.745], [9.683, 4.38, 14.824], [7.365, 2.613, 7.42], [6.736, 0.995, 9.346], [4.688, 10.034, 7.762], [0.87, 2.415, 11.499], [1.59, 7.152, 11.9], [0.837, 8.42, 9.789], [2.584, 9.402, 11.771], [10.065, 7.369, 7.742], [2.804, 2.816, 5.142], [7.881, 3.848, 8.337], [7.914, 10.176, 13.002], [10.334, 2.282, 12.752], [1.689, 9.894, 7.152], [1.978, 3.761, 7.418], [10.109, 5.523, 11.653], [5.351, 5.596, 11.285], [3.549, 8.567, 5.872], [7.71, 10.076, 7.809], [1.874, 7.046, 16.352], [1.124, 5.71, 11.232], [2.926, 2.761, 8.287], [8.186, 3.61, 5.123], [1.425, 3.113, 6.033], [6.177, 8.869, 9.745], [8.744, 5.994, 12.377], [10.308, 0.831, 13.486], [5.224, 6.142, 12.814], [9.407, 3.064, 18.224], [8.69, 0.397, 10.622], [1.196, 8.704, 11.333], [9.304, 6.249, 5.379], [7.235, 2.443, 5.797], [7.643, 9.903, 6.198], [7.726, 0.898, 5.507], [8.784, 2.695, 9.224], [2.155, 4.606, 11.715], [0.268, 4.088, 5.462], [0.856, 7.983, 5.564], [8.327, 4.844, 23.825], [9.413, 8.362, 20.237], [1.782, 3.091, 23.449], [5.977, 4.085, 16.677], [8.324, 1.345, 23.82], [0.311, 10.093, 22.063], [9.697, 8.342, 22.35], [4.28, 6.586, 18.275], [6.948, 1.63, 19.67], [0.309, 3.094, 22.061], [6.443, 3.591, 14.889], [6.958, 8.313, 19.978], [1.615, 1.331, 20.087], [3.034, 10.099, 21.866], [10.282, 4.951, 16.202], [1.783, 10.092, 23.451], [1.783, 6.591, 23.444], [7.034, 6.592, 23.452], [6.936, 4.708, 19.719], [2.84, 3.098, 19.717], [4.449, 8.344, 22.347], [2.866, 6.528, 19.703], [3.077, 8.344, 23.817], [7.858, 10.217, 19.741], [8.136, 6.599, 19.695], [6.204, 1.787, 13.961], [7.03, 3.092, 23.449], [4.411, 9.965, 14.344], [8.183, 3.137, 19.822], [0.214, 4.761, 18.269], [0.634, 1.343, 23.877], [6.806, 6.627, 18.125], [3.078, 4.842, 23.815], [9.697, 1.342, 22.349], [0.193, 1.43, 18.66], [5.886, 8.346, 23.877], [5.559, 3.091, 22.059], [1.444, 10.388, 18.023], [9.434, 1.382, 20.272], [1.43, 3.005, 18.156], [5.606, 8.264, 18.431], [3.036, 6.594, 21.861], [9.666, 6.678, 18.325], [5.562, 6.594, 22.063], [4.444, 1.342, 22.349], [0.636, 4.845, 23.875], [9.416, 8.967, 14.617], [8.285, 10.093, 21.866], [7.032, 10.092, 23.449], [9.695, 4.843, 22.35], [8.328, 8.342, 23.823], [5.429, 4.914, 18.394], [0.636, 8.34, 23.876], [2.824, 10.095, 19.78], [0.032, 8.554, 18.519], [6.356, 10.131, 18.413], [3.797, 9.565, 17.937], [3.263, 7.835, 15.986], [4.345, 3.138, 18.438], [8.284, 6.592, 21.867], [0.312, 6.592, 22.055], [5.885, 4.842, 23.874], [4.133, 1.156, 20.115], [9.484, 4.868, 20.157], [4.448, 4.842, 22.345], [5.883, 1.342, 23.876], [3.03, 3.088, 21.862], [3.076, 1.344, 23.825], [4.172, 4.902, 20.236], [8.281, 3.096, 21.865], [4.194, 8.397, 20.186], [5.564, 10.094, 22.056], [4.788, 0.943, 16.495], [1.654, 4.887, 19.822], [1.856, 6.068, 17.638], [10.011, 7.273, 15.132], [5.369, 1.381, 18.478], [6.018, 8.749, 16.236], [1.452, 6.603, 14.83], [6.683, 8.591, 11.6], [6.318, 10.374, 15.199], [9.185, 5.787, 14.005], [0.676, 8.126, 16.639], [7.691, 0.74, 16.004], [9.363, 10.213, 18.337], [2.984, 10.388, 16.3], [2.127, 1.174, 15.408], [8.109, 7.393, 12.098], [7.117, 1.332, 11.822], [3.745, 0.36, 12.467], [2.991, 7.86, 13.747], [3.374, 2.173, 12.199], [1.952, 9.262, 14.304], [8.334, 3.551, 15.062], [5.624, 0.103, 11.785], [1.658, 8.266, 19.65]]}, "structure_after_r2SCAN": {"cell_angstrom": [10.5, 10.5, 29.0], "elements": "O O O Si O O Si Si O O O O O O Si O O Si Si O O O Si O O Si Si Si Si O O O Si Si O O O O O O O O O Si O Si O O O O O O Si Si Si O Si O Si O Si O O Si O Si Si O O O O O O O Hf O O O Hf O O O Hf O O O O Hf Hf Hf O Hf Hf Hf O Hf Hf O Hf O Hf Hf O O O Hf Hf O O O O O Hf O O O Hf O O O Hf Hf O Hf O Hf Hf O O O O O O O O O Hf O O O O O O O O O O Mg Mg O O Mg U O O O O U O O U Mg U O O O O O", "tags": "001010111011001110000110000011110101011110001100110011000111111100001100212122211211121222112121112111212212211112122212222121111112221122221212111111111111111111111111", "positions_angstrom": [[1.993, 1.491, 8.717], [4.124, 2.274, 7.32], [10.457, 9.183, 12.113], [9.264, 4.665, 5.796], [5.331, 7.746, 12.84], [5.684, 2.677, 5.289], [6.132, 10.051, 8.731], [2.472, 3.062, 11.287], [8.826, 2.438, 12.297], [8.797, 4.752, 7.351], [6.144, 5.226, 13.875], [1.105, 5.818, 9.589], [2.145, 7.383, 7.78], [10.11, 0.345, 8.473], [6.592, 4.541, 10.866], [7.874, 4.844, 11.771], [3.176, 3.318, 9.783], [0.971, 0.713, 7.71], [4.201, 2.12, 5.714], [4.209, 0.537, 5.352], [8.827, 8.846, 5.806], [0.204, 3.506, 13.828], [8.637, 0.978, 9.094], [0.707, 1.694, 6.427], [6.186, 9.282, 5.785], [2.077, 8.446, 6.548], [9.853, 7.606, 6.115], [4.667, 9.713, 6.173], [9.658, 9.884, 13.366], [3.744, 6.026, 13.398], [6.187, 3.018, 11.186], [6.913, 4.712, 9.265], [0.854, 7.152, 8.745], [9.754, 4.427, 14.778], [7.365, 2.613, 7.42], [6.708, 0.971, 9.365], [4.688, 10.034, 7.762], [0.927, 2.423, 11.491], [1.727, 7.191, 11.852], [0.838, 8.424, 9.78], [2.652, 9.461, 11.692], [10.065, 7.369, 7.742], [2.804, 2.816, 5.142], [7.881, 3.848, 8.337], [8.034, 10.228, 13.056], [10.416, 2.289, 12.761], [1.689, 9.894, 7.152], [1.978, 3.761, 7.418], [10.179, 5.689, 11.654], [5.422, 5.574, 11.313], [3.549, 8.567, 5.872], [7.71, 10.076, 7.809], [2.029, 7.103, 16.277], [1.193, 5.748, 11.215], [2.926, 2.761, 8.287], [8.186, 3.61, 5.123], [1.425, 3.113, 6.033], [6.159, 8.822, 9.692], [8.779, 6.05, 12.362], [10.426, 0.84, 13.496], [5.302, 6.111, 12.841], [9.477, 3.203, 18.113], [8.696, 0.354, 10.593], [1.26, 8.739, 11.299], [9.304, 6.249, 5.379], [7.235, 2.443, 5.797], [7.643, 9.903, 6.198], [7.726, 0.898, 5.507], [8.757, 2.671, 9.237], [2.188, 4.624, 11.715], [0.268, 4.088, 5.462], [0.856, 7.983, 5.564], [8.387, 4.982, 23.709], [9.489, 8.499, 20.111], [1.843, 3.229, 23.333], [6.157, 4.081, 16.684], [8.384, 1.482, 23.705], [0.371, 10.23, 21.948], [9.758, 8.479, 22.234], [4.352, 6.708, 18.172], [7.004, 1.77, 19.529], [0.369, 3.231, 21.946], [6.554, 3.592, 14.892], [7.036, 8.455, 19.858], [1.664, 1.459, 19.983], [3.094, 10.237, 21.75], [10.344, 5.1, 16.115], [1.843, 10.23, 23.335], [1.844, 6.728, 23.329], [7.094, 6.729, 23.337], [7.0, 4.85, 19.641], [2.894, 3.231, 19.608], [4.509, 8.482, 22.231], [2.934, 6.658, 19.61], [3.138, 8.482, 23.701], [7.926, 10.359, 19.615], [8.21, 6.742, 19.573], [6.258, 1.807, 13.892], [7.09, 3.229, 23.334], [4.372, 9.948, 14.266], [8.235, 3.266, 19.708], [0.282, 4.885, 18.208], [0.694, 1.481, 23.761], [6.873, 6.746, 18.022], [3.138, 4.979, 23.7], [9.757, 1.48, 22.234], [0.258, 1.573, 18.55], [5.946, 8.484, 23.762], [5.619, 3.229, 21.943], [1.536, 10.54, 17.922], [9.487, 1.522, 20.149], [1.492, 3.154, 18.063], [5.668, 8.388, 18.336], [3.096, 6.731, 21.745], [9.736, 6.845, 18.162], [5.622, 6.732, 21.947], [4.505, 1.479, 22.234], [0.696, 4.983, 23.759], [9.559, 8.951, 14.631], [8.345, 10.23, 21.75], [7.092, 10.23, 23.334], [9.755, 4.98, 22.234], [8.388, 8.48, 23.707], [5.501, 5.038, 18.324], [0.696, 8.477, 23.76], [2.898, 10.227, 19.681], [0.114, 8.693, 18.417], [6.412, 10.263, 18.282], [3.836, 9.599, 17.847], [3.428, 7.866, 15.866], [4.387, 3.274, 18.322], [8.344, 6.73, 21.751], [0.372, 6.729, 21.94], [5.945, 4.98, 23.758], [4.193, 1.281, 19.972], [9.549, 5.018, 20.02], [4.508, 4.98, 22.229], [5.943, 1.479, 23.76], [3.09, 3.226, 21.746], [3.136, 1.482, 23.709], [4.243, 5.03, 20.118], [8.341, 3.234, 21.75], [4.269, 8.526, 20.084], [5.624, 10.231, 21.941], [4.774, 0.974, 16.356], [1.711, 5.023, 19.755], [1.957, 6.136, 17.555], [10.103, 7.232, 15.178], [5.425, 1.525, 18.341], [6.061, 8.801, 16.15], [1.562, 6.648, 14.776], [6.666, 8.586, 11.538], [6.323, 10.433, 15.148], [9.219, 5.81, 13.969], [0.944, 8.292, 16.576], [7.647, 0.873, 15.957], [9.441, 10.349, 18.214], [2.972, 10.334, 16.194], [2.126, 1.175, 15.382], [8.078, 7.425, 12.124], [7.213, 1.31, 11.81], [3.834, 0.4, 12.411], [3.111, 7.896, 13.646], [3.434, 2.21, 12.189], [1.954, 9.22, 14.181], [8.441, 3.553, 15.046], [5.737, 0.02, 11.836], [1.727, 8.394, 19.549]]}, "run_times": ["melt and quench of 2 cells with the learned potential PET-MAD, 64 runs (168 atoms): 2,465 to 4,937 s each on 4 vCPUs (AMD EPYC, Intel Xeon).", "r²SCAN relaxation, 128 runs (168 atoms): 427 to 2,432 s each on 16 vCPUs (AMD EPYC, Intel Xeon).", "HSE06 single point, 4 runs (168 atoms): 837 to 1,033 s each on 16 vCPUs (AMD EPYC)."]}